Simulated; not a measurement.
{"material": "Pmmn Ag₃Sn(001) on Pbcn W₂C(101)", "family": "joints between two conductors", "design": {"substrate": "W2C", "film": "Ag3Sn", "fit": 1}, "method": "One abrupt interface between two stoichiometric slabs in vacuum, at 0 K, with the film strained to the substrate. Indices are on the axes of each space group's standard setting. Each crystal was relaxed beforehand in r²SCAN+rVV10 in VASP. The learned potential PET-MAD ranked its faces and endings, and with D3 chose the arrangement, and but for magnetic metals and some other magnets set the film's thinning and inner displacements and each slab's far face, which DFT holds as they are. r²SCAN+rVV10 in our DFT code (PAW, 480 eV, dipole correction) relaxed up to 6 Å on each side of the interface, and the same atoms of each slab alone, for up to three pairs of endings. The values are those of the pair with the highest work of separation less the cost of its two cuts, which is the potential's less what the bare slabs gain in DFT.", "check_against_measurements": {"summary": "The works were compared with published values for 30 pairs. The 6 pairs of solid elements, whose values rest on estimated surface energies, were 0.27 J/m² off (root mean square), but the 24 of a metal on a carbide, nitride or boride, mostly measured as liquid drops and then raised by 28% (the median by which the solid metals' calculated surface energies exceed their liquids' measured surface tensions), were 1.3 J/m² too high on average, and their differences hardly beat predicting none (1.15 against 1.26 J/m²). The work functions of 41 faces, nearly all of elements, were 0.31 eV off, and 0.11 eV too low on average. Works between other compounds, and the distance, are unchecked. About a fifth of the library was added after this comparison: most of its magnets, ordered alloys and semimetals, every crystal of over 24 atoms, and those with Pr, Nd or a noble gas.", "properties": {"work of separation": {"bar": "missed, with an error in a change of 1.18 J/m², against a bar of 0.45 and 1.44 for predicting no change", "least_change_taken_as_resolved": "1.45 J/m²"}, "contact potential": {"bar": "missed, with an error in a change of 0.41 eV, against a bar of 0.30 and 0.82 for predicting no change", "least_change_taken_as_resolved": "0.45 eV"}}}, "warnings": ["Nothing tests how far the two crystals would react in time, or whether this interface could be grown. Other faces, endings or oxygen contents can give very different values."], "caution": "Some of these results are doubtful; see the notes after them.", "substrate": {"formula": "W2C", "space_group": "Pbcn", "lattice_lengths_A": [4.705, 6.063, 5.194], "face": "(101)", "cells_in_the_ending": 1, "outer_planes_before_relaxing": "W, W₂ at 1.2 Å, WC₂ at 1.5 Å, W at 1.7 Å (the cut goes through a plane of W₂, and leaves it partly filled, with W)", "on_the_relaxed_bare_face": "each element's outermost atom lies at a depth of 0.0 Å for W and 0.7 Å for C", "bare_work_function_eV": 4.29}, "film": {"formula": "Ag3Sn", "space_group": "Pmmn", "lattice_lengths_A": [4.764, 6.022, 5.165], "face": "(001)", "cells_in_the_ending": 1, "outer_planes_before_relaxing": "AgSn, Ag₂ at 0.9 Å, Ag₂ at 2.6 Å", "on_the_relaxed_bare_face": "each element's outermost atom lies at a depth of 0.0 Å for Sn and 0.3 Å for Ag", "note": "The lattice lengths are the unstrained crystal's, and the bare levels the strained film's.", "bare_work_function_eV": 4.39}, "fit": "3 cells of Ag₃Sn(001) on 2 of W₂C(101), with [010] along [010], in 85.0 Å² and 156 atoms; the film is strained by +0.7% and −1.9% in the plane and +0.9% along its normal", "values": {"work_of_separation_J_per_m2": 2.76, "shortest_distance_across_A": 2.31, "contact_potential_eV": 0.1}, "standard_errors": {}, "definitions": {"work_of_separation_J_per_m2": "The energy to part the interface into two relaxed slabs, with the film still strained.", "shortest_distance_across_A": "The shortest distance between an atom of the substrate and one of the film.", "contact_potential_eV": "The film's work function less the substrate's, on the bare faces that join."}, "search": ["the learned potential PET-MAD, with D3's dispersion, relaxed 30 placings of 3 pairs of endings, and has a work of separation of 2.81 J/m² for this one", "W₂C ends, before relaxing and in one cell of its face, in W, W₂ at 1.2 Å, WC₂ at 1.5 Å, W at 1.7 Å (the cut goes through a plane of W₂, and leaves it partly filled, with W)", "Ag₃Sn ends, before relaxing and in one cell of its face, in AgSn, Ag₂ at 0.9 Å, Ag₂ at 2.6 Å"], "other_endings": ["in the same DFT with W₂C ending in W₂, WC₂ at 0.4 Å, W at 0.6 Å, W₂ at 1.8 Å, which ranks 0.20 J/m² behind: contact potential −0.16 eV and work of separation 2.48 J/m², with a bare work function of 4.55 eV for W₂C and Ag–C nearest across (its joined cell's furthest atom, of Ag, moved 1.28 Å; less sure, for a rearranged joined cell)", "in the same DFT with W₂C ending in WC₂, W₂ at 0.5 Å, W₂ at 1.7 Å, WC₂ at 2.1 Å (the cut goes through a plane of W₂C₂, and leaves it partly filled, with WC₂), which ranks 0.62 J/m² behind: contact potential −0.18 eV and work of separation 2.14 J/m², with a bare work function of 4.57 eV for W₂C and Ag–C nearest across (its joined cell's furthest atom, of Sn, moved 0.78 Å)"], "bonding": "shortest distance across 2.31 Å (Sn–C, the film's atom first); contacts within 1.17 times their covalent radii and 0.7 Å of both atoms' shortest: Sn–C 2.4 per nm² at 2.31–2.48 Å, Ag–C 1.2 per nm² at 2.46 Å, Sn–W 11.8 per nm² at 2.77–3.08 Å, Ag–W 21.2 per nm² at 2.78–3.53 Å", "structure": {"cell_A": [[6.063, 0.0, 0.0], [0.0, 14.016, 0.0], [0.0, 0.0, 40.32]], "symbols": "W C C W W W W C C W W W W C C W W W W C C W W W W C C W W W W C C W W W W C C W W W W C C W W W W C C W W W W C C W W W W C C W W W W C C W W W W C C W W W W C C W W W Sn Ag Ag Ag Ag Ag Ag Sn Sn Ag Ag Ag Ag Ag Ag Sn Sn Ag Ag Ag Ag Ag Ag Sn Sn Ag Ag Ag Ag Ag Ag Sn Sn Ag Ag Ag Ag Ag Ag Sn Sn Ag Ag Ag Ag Ag Ag Sn Sn Ag Ag Ag Ag Ag Ag Sn Sn Ag Ag Ag Ag Ag Ag Sn Sn Ag Ag Ag Ag Ag Ag Sn", "substrate_atoms": 84, "positions_from_the_learned_potential_A": [[0.81, 2.89, 6.92], [2.15, 1.39, 6.7], [0.67, 4.93, 6.85], [0.76, 13.93, 7.25], [3.6, 0.17, 7.41], [2.33, 4.92, 8.31], [5.31, 4.83, 8.44], [3.79, 3.45, 8.51], [5.32, 6.94, 8.64], [5.32, 2.06, 8.82], [2.31, 2.04, 8.86], [3.8, 6.78, 10.07], [0.77, 6.78, 10.12], [2.29, 5.33, 10.36], [0.75, 1.85, 10.35], [0.73, 3.93, 10.62], [3.77, 3.88, 10.69], [2.29, 1.73, 11.81], [5.32, 1.69, 11.86], [3.77, 0.27, 12.12], [5.33, 3.78, 12.12], [5.32, 5.86, 12.38], [2.29, 5.82, 12.42], [3.78, 3.68, 13.54], [0.74, 3.62, 13.6], [2.3, 2.19, 13.81], [0.74, 5.71, 13.87], [0.75, 0.78, 14.13], [3.79, 0.73, 14.21], [2.3, 5.63, 15.3], [5.35, 5.58, 15.4], [3.81, 4.18, 15.61], [5.31, 0.64, 15.66], [5.36, 2.75, 15.81], [2.33, 2.7, 15.81], [3.69, 0.48, 17.09], [0.85, 0.47, 17.01], [2.26, 6.05, 17.49], [0.77, 2.59, 17.26], [0.68, 4.67, 17.54], [3.68, 4.6, 17.64], [2.39, 2.45, 18.48], [0.81, 9.9, 6.92], [2.15, 8.4, 6.7], [0.67, 11.94, 6.85], [0.76, 6.92, 7.25], [3.6, 7.18, 7.41], [2.33, 11.93, 8.31], [5.31, 11.84, 8.44], [3.79, 10.45, 8.51], [5.32, 13.95, 8.64], [5.32, 9.07, 8.82], [2.31, 9.05, 8.86], [3.8, 13.79, 10.07], [0.77, 13.79, 10.12], [2.29, 12.34, 10.36], [0.75, 8.86, 10.35], [0.73, 10.94, 10.62], [3.77, 10.89, 10.69], [2.29, 8.74, 11.81], [5.32, 8.7, 11.86], [3.77, 7.28, 12.12], [5.33, 10.78, 12.12], [5.32, 12.87, 12.38], [2.29, 12.83, 12.42], [3.78, 10.68, 13.55], [0.74, 10.61, 13.61], [2.3, 9.2, 13.84], [0.75, 12.71, 13.86], [0.74, 7.8, 14.13], [3.79, 7.74, 14.2], [2.3, 12.6, 15.29], [5.35, 12.56, 15.37], [3.82, 11.15, 15.61], [5.29, 7.66, 15.69], [5.39, 9.75, 15.86], [2.35, 9.66, 15.87], [3.66, 7.55, 17.11], [0.85, 7.5, 17.02], [2.3, 13.0, 17.44], [0.78, 9.54, 17.36], [0.75, 11.6, 17.51], [3.7, 11.49, 17.66], [2.36, 9.42, 18.65], [2.07, 1.94, 33.62], [5.11, 1.93, 33.39], [3.56, 13.61, 32.74], [0.6, 13.61, 32.73], [3.56, 1.93, 30.98], [0.59, 1.93, 30.98], [2.08, 13.61, 30.17], [5.11, 13.61, 30.12], [2.08, 1.93, 28.38], [5.11, 1.93, 28.36], [3.59, 13.61, 27.5], [0.56, 13.61, 27.5], [3.59, 1.93, 25.8], [0.56, 1.93, 25.8], [2.08, 13.61, 24.95], [5.11, 13.61, 24.93], [2.07, 1.92, 23.35], [5.17, 1.88, 23.24], [3.47, 13.59, 22.38], [0.29, 13.51, 22.0], [3.56, 2.04, 21.02], [0.75, 2.08, 20.92], [2.22, 13.83, 19.77], [5.34, 13.28, 19.27], [2.07, 6.61, 33.62], [5.11, 6.6, 33.39], [3.56, 4.27, 32.74], [0.6, 4.27, 32.73], [3.56, 6.6, 30.98], [0.59, 6.6, 30.98], [2.08, 4.27, 30.17], [5.11, 4.27, 30.12], [2.08, 6.6, 28.38], [5.11, 6.6, 28.36], [3.59, 4.27, 27.5], [0.56, 4.27, 27.5], [3.59, 6.6, 25.8], [0.56, 6.6, 25.8], [2.08, 4.27, 24.95], [5.11, 4.27, 24.93], [2.01, 6.75, 22.97], [4.98, 6.8, 22.75], [3.62, 4.4, 22.51], [0.52, 4.41, 22.53], [3.61, 7.0, 20.03], [5.25, 4.81, 20.12], [2.11, 4.62, 20.2], [5.17, 2.33, 18.84], [2.07, 11.28, 33.62], [5.11, 11.28, 33.39], [3.56, 8.94, 32.74], [0.6, 8.94, 32.73], [3.56, 11.28, 30.98], [0.59, 11.28, 30.98], [2.08, 8.94, 30.17], [5.11, 8.94, 30.12], [2.08, 11.27, 28.38], [5.11, 11.27, 28.36], [3.59, 8.94, 27.5], [0.56, 8.94, 27.5], [3.59, 11.27, 25.8], [0.56, 11.27, 25.8], [2.08, 8.94, 24.95], [5.11, 8.94, 24.93], [1.94, 11.28, 23.19], [4.94, 11.23, 23.15], [3.21, 9.05, 21.81], [0.31, 9.08, 22.07], [3.72, 11.45, 20.58], [0.95, 11.24, 20.46], [0.75, 7.12, 20.07], [5.21, 9.26, 19.18]], "relaxed_positions_A": [[0.81, 2.89, 6.92], [2.15, 1.39, 6.7], [0.67, 4.93, 6.85], [0.76, 13.93, 7.25], [3.6, 0.17, 7.41], [2.33, 4.92, 8.31], [5.31, 4.83, 8.44], [3.79, 3.45, 8.51], [5.32, 6.94, 8.64], [5.32, 2.06, 8.82], [2.31, 2.04, 8.86], [3.8, 6.78, 10.07], [0.77, 6.78, 10.12], [2.29, 5.33, 10.36], [0.75, 1.85, 10.35], [0.73, 3.93, 10.62], [3.77, 3.88, 10.69], [2.29, 1.73, 11.81], [5.32, 1.69, 11.86], [3.77, 0.27, 12.12], [5.33, 3.78, 12.12], [5.32, 5.86, 12.38], [2.29, 5.82, 12.42], [3.77, 3.66, 13.54], [0.74, 3.61, 13.61], [2.3, 2.18, 13.83], [0.73, 5.69, 13.87], [0.74, 0.77, 14.11], [3.79, 0.73, 14.2], [2.29, 5.6, 15.32], [5.36, 5.57, 15.4], [3.81, 4.16, 15.6], [5.32, 0.61, 15.65], [5.36, 2.73, 15.82], [2.31, 2.7, 15.85], [3.71, 0.48, 17.07], [0.85, 0.45, 16.99], [2.28, 6.06, 17.48], [0.77, 2.56, 17.3], [0.72, 4.67, 17.53], [3.68, 4.59, 17.62], [2.35, 2.45, 18.53], [0.81, 9.9, 6.92], [2.15, 8.4, 6.7], [0.67, 11.94, 6.85], [0.76, 6.92, 7.25], [3.6, 7.18, 7.41], [2.33, 11.93, 8.31], [5.31, 11.84, 8.44], [3.79, 10.45, 8.51], [5.32, 13.95, 8.64], [5.32, 9.07, 8.82], [2.31, 9.05, 8.86], [3.8, 13.79, 10.07], [0.77, 13.79, 10.12], [2.29, 12.34, 10.36], [0.75, 8.86, 10.35], [0.73, 10.94, 10.62], [3.77, 10.89, 10.69], [2.29, 8.74, 11.81], [5.32, 8.7, 11.86], [3.77, 7.28, 12.12], [5.33, 10.78, 12.12], [5.32, 12.87, 12.38], [2.29, 12.83, 12.42], [3.78, 10.65, 13.55], [0.75, 10.6, 13.6], [2.3, 9.18, 13.85], [0.74, 12.7, 13.86], [0.74, 7.78, 14.14], [3.8, 7.74, 14.19], [2.32, 12.58, 15.3], [5.36, 12.55, 15.36], [3.83, 11.14, 15.6], [5.3, 7.64, 15.67], [5.4, 9.75, 15.84], [2.33, 9.66, 15.88], [3.69, 7.54, 17.08], [0.84, 7.5, 17.03], [2.32, 13.0, 17.43], [0.79, 9.56, 17.35], [0.74, 11.63, 17.52], [3.71, 11.5, 17.65], [2.35, 9.45, 18.67], [2.06, 1.91, 33.64], [5.1, 1.9, 33.41], [3.55, 13.58, 32.76], [0.58, 13.58, 32.75], [3.55, 1.9, 31.0], [0.58, 1.9, 31.0], [2.07, 13.58, 30.2], [5.1, 13.58, 30.14], [2.07, 1.9, 28.4], [5.1, 1.9, 28.38], [3.58, 13.58, 27.53], [0.55, 13.58, 27.53], [3.58, 1.9, 25.83], [0.55, 1.9, 25.83], [2.07, 13.58, 24.97], [5.1, 13.58, 24.95], [2.05, 1.88, 23.33], [5.17, 1.87, 23.26], [3.53, 13.55, 22.39], [0.37, 13.51, 22.08], [3.56, 1.95, 21.02], [0.73, 2.03, 20.88], [2.19, 13.76, 19.76], [5.32, 13.3, 19.29], [2.06, 6.58, 33.64], [5.1, 6.57, 33.41], [3.55, 4.24, 32.76], [0.58, 4.24, 32.75], [3.55, 6.57, 31.0], [0.58, 6.57, 31.0], [2.07, 4.24, 30.2], [5.1, 4.24, 30.14], [2.07, 6.57, 28.4], [5.1, 6.57, 28.38], [3.58, 4.23, 27.53], [0.55, 4.23, 27.53], [3.58, 6.57, 25.83], [0.55, 6.57, 25.83], [2.07, 4.23, 24.97], [5.1, 4.23, 24.95], [2.04, 6.7, 22.92], [5.05, 6.73, 22.77], [3.65, 4.34, 22.48], [0.54, 4.34, 22.52], [3.58, 7.05, 20.05], [5.26, 4.89, 20.1], [2.12, 4.65, 20.21], [5.1, 2.41, 18.83], [2.06, 11.25, 33.64], [5.1, 11.25, 33.41], [3.55, 8.91, 32.76], [0.58, 8.91, 32.75], [3.55, 11.24, 31.0], [0.58, 11.24, 31.0], [2.07, 8.91, 30.2], [5.1, 8.91, 30.14], [2.07, 11.24, 28.4], [5.1, 11.24, 28.38], [3.58, 8.91, 27.53], [0.55, 8.91, 27.53], [3.58, 11.24, 25.83], [0.55, 11.24, 25.83], [2.07, 8.91, 24.97], [5.1, 8.91, 24.95], [2.01, 11.27, 23.16], [5.05, 11.22, 23.16], [3.44, 9.01, 22.03], [0.45, 9.01, 22.18], [3.64, 11.37, 20.59], [0.83, 11.19, 20.47], [0.77, 7.17, 20.02], [5.17, 9.24, 19.14]], "largest_force_eV_per_A": 0.047}, "notes_on_the_results": {"warnings": ["The joined cell has rearranged, moving an atom of Ag in Ag₃Sn by 2.2 Å, and another search could end elsewhere.", "The crystals have begun to react or mix, and the values include that. These atoms have lost at least half of their shortest bonds to their own crystal, and are bonded to the other: 1 Sn of Ag₃Sn (from Ag to C)."]}, "run_times": ["structure search with the learned potential PET-MAD and D3 (156 atoms): 362 s on 16 vCPUs (AMD EPYC).", "r²SCAN+rVV10 relaxation of a slab in our DFT code, 7 runs (72 to 156 atoms): 65 to 1,502 s each on 16 vCPUs (AMD EPYC, Intel Xeon).", "r²SCAN+rVV10 single point of a slab in our DFT code, 7 runs (72 to 156 atoms): 46 to 421 s each on 16 vCPUs (AMD EPYC)."]}